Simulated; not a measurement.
{"formula": "Cd3BeTe4", "space_group": "I-42m", "property": "point defect", "of": {"defect": "interstitial Be"}, "method": {"name": "r²SCAN+rVV10 supercell at one k-point, searched from several starting structures in PBEsol, corrected for its size, and set against HSE06's band edges", "program": "VASP 6.6.1, with our DFT code for the band edges and the permittivity, and pydefect 0.10.1 for the correction"}, "notes": ["Charges from +2 to 0 were calculated, in a supercell of 48 atoms whose images lie 11.8 Å apart. There, at one mean-value k-point, away from Γ, VASP relaxed seven defect structures with PBEsol, and then, with r²SCAN+rVV10, the best at each charge that the defect held. A relaxation stops, often at its first step in the second functional, once it is predicted to gain under 4 meV more in the first or 8 meV in the second, and that gain is counted. One that runs out of steps may have up to 50 meV left. The size correction (after Kumagai and Oba) uses a static permittivity of 10.1 to 10.4 by axis.", "Each charge's spin was chosen at a k-point that splits degenerate levels, and in PBEsol unless another came close there, so a higher one may be the true one. Only its likeliest places were calculated, so a lower one may have been missed. Only the nearest neighbours are listed, so longer bonds may be left out.", "The remaining notes are on the crystal's structure and ground state.", "The gap in r²SCAN+rVV10 is typically 20 to 30% too narrow, by our tests.", "With spin–orbit coupling a gap in r²SCAN+rVV10 is usually too narrow, so it needn't be nearer the real one than the gap without."], "caution": "Some of these results are doubtful; see the notes after them.", "values": {"host_band_gap_eV": 2.07, "stable_charges": [2, 0], "further_charges_may_be_stable": true, "transition_levels": [{"charges": "+2/0", "above_valence_band_eV": 1.56, "below_conduction_band_eV": 0.5}], "formation_energy_with_fermi_level_at_valence_band_top_eV": {"+2": 0.06, "+1": 1.7, "0": 3.19}, "formation_energy_with_fermi_level_in_mid_gap_eV": 2.13, "growth_for_these_energies": {"favours_the_defect": "most", "chemical_potentials_from_elements_at_0_K_eV": {"Be": 0.0}, "in_equilibrium_with": ["the phases into which the crystal would decompose, in its place", "elemental Be"]}, "opposite_growth": {"chemical_potentials_from_elements_at_0_K_eV": {"Be": -0.92}, "in_equilibrium_with": ["the phases into which the crystal would decompose, in its place", "elemental Te", "solid BeTe from the Materials Project"], "adds_to_formation_energy_eV": 0.92}, "capture_of_a_carrier": {"charge_before": 0, "captures": "hole", "zero_phonon_line_eV": 1.49, "relaxation_energy_eV": 0.54, "mean_phonon_energy_meV": null, "huang_rhys_factor": null, "classical_barrier_to_nonradiative_capture_eV": null, "emission_peak_if_radiative_eV": 0.95, "emission_width_at_300_K_eV": 0.41}}, "structure": {"cell": {"a": 6.305, "c": 12.496}, "sites": [["Cd", "2a", 0, 0, 0], ["Cd", "4d", 0, 0.5, 0.25], ["Be", "2b", 0, 0, 0.5], ["Te", "8i", 0.2248, 0.2248, 0.3857]], "relaxed_in": "r²SCAN+rVV10", "starting_structure": "a calculated one from the Alexandria database"}, "ground_state": {"method": "r²SCAN+rVV10", "program": "our DFT code", "energy_above_hull_meV_per_atom": 15, "magnetic_order": "none"}, "notes_on_the_results": {"notes": ["Aligned by the mean electrostatic potential, HSE06's valence-band top lies 0.23 eV below r²SCAN+rVV10's, and its conduction-band bottom 0.16 eV above r²SCAN+rVV10's, whose gap is 1.67 eV with the supercell's settings. These values leave out spin–orbit coupling, which narrows the ground state's gap by 0.27 eV. Unless it is said below, a deep level stays put while those edges move, so its depth changes by that edge's shift.", "The level (+2/0) takes more than one electron at once, but there the charge +1 lies 0.07 eV higher, so near that a negative U isn't shown.", "At a charge of +2, it has 4 Te at 2.53 to 2.56 Å. At a charge of 0, it has 1 Cd at 2.44 Å and 2 Te at 2.52 to 2.57 Å.", "These energies put the crystal 15 meV per atom above its competing phases of other formulas, which is within the functional's error, so it is taken as level with them, which narrows the chemical potentials' range or fixes them.", "At a charge of 0 the defect can capture a hole from the valence-band top, which frees 1.49 eV. The atoms then rearrange, by 19.0 amu^½ Å in mass-weighted distance, and give 0.54 eV to phonons, so the emission peaks at 0.95 eV. Of that relaxation, 0.06 eV is the correction for the cell's size, mostly for the ions' polarisation beyond it. The motion and its forces are only those within the cell. An atom moves by 1.5 Å or more, so that distance is too long if a like site lies nearer. By the forces that set off that motion, the phonons' mean energy is 26 meV, and so the Huang–Rhys factor is 21. That makes the band 0.28 eV wide at half its height in the cold, and 0.41 eV at 300 K. The two states' parabolas cross 0.42 eV up, which is the classical barrier to capture without light. Any error in HSE06's gap passes into these energies. This capture is at the level (+1/0), 1.49 eV above the valence-band top and 0.57 eV below the conduction-band bottom. That isn't among the levels above, since the state at a charge of +1 misses being stable by 0.07 eV where it comes nearest. In that state, with one unpaired electron and 35% of the atoms' spin on one Be, it has 4 Te at 2.53 to 2.57 Å. One pair of parabolas doesn't describe so long a move, so the phonons' energy, the Huang–Rhys factor and the barrier can't be trusted. In our tests in GaN, this method's emission peaks were 0.15 to 0.9 eV too low.", "No run was made at a negative charge, since the search stops where PBEsol shows no level of the defect's own for more electrons, so such a state isn't ruled out."], "on_the_method": {"known_error": "This sort of defect wasn't checked systematically, but donors' levels deeper than 0.1 eV were 0.4 eV from measured ones on average, and anion vacancies' 0.6 eV; formation energies were 0.5 eV off for Schottky and Frenkel pairs, nearly all in halides, and a like calculation of neutral oxygen vacancies was 0.8 eV off."}}, "run_times": {"this_property": ["Our DFT code, r²SCAN single point, 2 runs (8 atoms): 8 s (36 k-points) and 11 s (147 k-points) on 4 vCPUs (AMD EPYC).", "Our DFT code, r²SCAN single point with band energies, 2 runs (8 atoms, 36 k-points): 7 s (bands at 3 k-points) and 16 s (bands at 39 k-points) on 4 vCPUs (AMD EPYC).", "Our DFT code, HSE06 single point with band energies (8 atoms, 75 k-points, bands at 2 k-points): 69 s on 16 vCPUs (AMD EPYC).", "Our DFT code, r²SCAN single point with band energies (8 atoms, 75 k-points, bands at 4 k-points): 9 s on 4 vCPUs (AMD EPYC).", "Our DFT code, r²SCAN DFPT Γ-point phonons, permittivity and Born charges with their ground state (8 atoms, 75 k-points, 6×6×6 k-mesh for the density and further k-points of its own for the field's response): 51 s on 16 vCPUs (AMD EPYC).", "pydefect, finite-size charge corrections, 9 runs: 2 to 3 s each on 4 vCPUs (AMD EPYC), summing to 19 s.", "Its runs, timed or not, include those on the perfect crystal, and any on an element, but not those behind its hull of competing phases."]}}